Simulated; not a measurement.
{"material": "amorphous SiO₂/largely crystalline HfO₂ with an oxide layer of 50% Ce and 50% Cs, at 3.6×10¹⁴ cations/cm²", "family": "thinner and thicker dipole layers between amorphous silica and largely crystalline hafnia", "design": {"dopant": "Ce", "codopant": "Cs", "share": 50, "cations": 4}, "added_cations_1e14_per_cm2": {"Ce": 1.81, "Cs": 1.81}, "method": "Learned potentials made this structure. NEP89 quenched the two films, and PET-MAD relaxed them, and then, with every mass set to 25 u, melted the middle of the stack at 5000 K, held it at 3200 K for 4.5 ps, cooled it to 1400 K in 9 ps and then to 100 K, and relaxed it. r²SCAN at 500 eV (PAW, Γ point, dipole correction) then relaxed it for up to 12 steps, towards 0.12 eV/Å. Atoms tagged 0 stayed where the potentials put them, and those tagged 2 moved as one body. The undoped stacks' and crystalline oxides' values were calculated beforehand in the DFT code, with the same PAW files. A threshold shift is the vacuum step of a blank, which is the same stack with a layer of HfO₂, less this stack's. The blank's layer has as many cations as this one. What HSE06 adds to the blank is taken from a blank with eight. No cell was tested for whether bonds still join the silica to the hafnia.", "check_against_measurements": "At this dose the method failed its check. With La, Al and Y, mean shifts from the blank were 0.165 V off, where predicting no shift gives 0.166, though the three came out in the measured order. From the stack with no layer, which wasn't the check's zero, they were 0.05 V off. The measured values were interpolated or scaled from other doses, and the other elements and quantities are unchecked at this one. No measured shift was compared for Ce. No measured shift was compared for Cs.", "limits": "There is no silicon channel, gate metal or fixed charge, and the layer was put at the interface by hand. The potentials have no explicit long-range electrostatics. PET-MAD's energies favour large dipoles more than r²SCAN's do, so it probably exaggerates differences between layers. The slab's free faces can set its gap. The melt's height is fixed by an assumed volume for each oxide, which the added thickness mostly repeats.", "note": "This is one small glass. Its step scatters from glass to glass by 0.6 to 1.2 V, depending on the layer, so only the mean of many is a prediction. A state's shares are as the DFT code divides it among the atoms, and another division would give other shares.", "zero_of_the_shifts": "The blank only adds HfO₂ to HfO₂, which should shift nothing, yet its vacuum step lies 0.21 ± 0.05 V from that of the stack with no layer, for an unknown cause. So the zero of these shifts is unsure by about that much, and those from the blank were mostly more negative than the measured ones.", "threshold_shift_of_all_cells_V": {"mean": -0.886, "standard_error": 0.075, "cells": 119, "mean_from_the_stack_with_no_layer": -0.658}, "r2SCAN": {"vacuum_step_hafnia_less_silica_eV": 1.108, "slab_gap_eV": 1.987, "highest_filled_state_shares": {"O": 0.93, "Si": 0.0, "Hf": 0.04, "Cs": 0.0, "Ce": 0.03}, "lowest_empty_state_shares": {"O": 0.04, "Si": 0.0, "Hf": 0.0, "Cs": 0.0, "Ce": 0.96}, "threshold_shift_V": -2.986, "largest_force_left_eV_per_angstrom": 0.216, "dopants": {"Ce": {"effective_coordination_number": 4.0, "oxygen_bond_angstrom": 2.167, "share_of_its_oxygens_on_Si": 0.0, "share_of_its_oxygens_on_Hf": 1.0}, "Cs": {"effective_coordination_number": 7.33, "oxygen_bond_angstrom": 3.183, "share_of_its_oxygens_on_Si": 0.71, "share_of_its_oxygens_on_Hf": 0.41}}, "Si_O_Si_bridges": 44, "oxygens_on_one_Si": 8, "O_O_bonds": 0}, "structure_from_the_learned_potentials": {"cell_angstrom": [10.5, 10.5, 28.0], "elements": "O Si Si O O Si Si O O Si O O O O O O Si Si O O O O O Si O O O O O Si O O Si Si Si O O O O O Si O Si O O Si O Si O O O O O O Si Si Si O Si O Si O O O O O Si Si Si O O O O O Hf O O O O O Hf O Hf O Hf O O O O Hf O O O O O Hf O Hf Hf O Hf O O Hf Hf O O O O Hf O O Hf O O Hf Hf O Hf Hf O Hf Hf O O O Hf O O O O Hf O Hf O O Hf Hf O O O O O O Cs O O O Ce Ce O O Cs", "tags": "100010010110110111110011000011111010011100101100100110011100101100100111222212212121221211222221122221211212112212211212111111212112211222111111111111111", "positions_angstrom": [[0.157, 3.542, 10.302], [0.858, 0.258, 6.453], [0.683, 7.931, 6.105], [0.767, 7.976, 7.735], [4.549, 9.839, 13.699], [5.648, 7.048, 6.36], [1.409, 3.101, 6.518], [6.518, 6.613, 11.14], [6.904, 7.275, 5.307], [2.785, 1.837, 12.011], [7.201, 9.502, 14.163], [8.52, 2.298, 7.98], [6.193, 1.243, 14.472], [6.075, 0.302, 11.92], [2.857, 6.079, 7.825], [3.905, 2.486, 12.964], [2.736, 6.702, 13.208], [6.057, 10.414, 13.512], [10.192, 9.475, 12.69], [3.097, 0.254, 11.654], [10.346, 3.455, 6.26], [1.143, 9.414, 5.571], [0.83, 3.618, 14.845], [9.498, 9.262, 11.287], [4.306, 6.373, 5.704], [8.108, 4.556, 6.759], [7.948, 8.412, 7.392], [8.141, 2.042, 5.507], [8.87, 7.794, 11.042], [7.629, 2.593, 9.326], [8.799, 5.228, 11.425], [2.095, 8.139, 9.599], [4.946, 7.011, 11.239], [8.178, 8.204, 5.771], [6.848, 0.085, 10.538], [1.36, 10.481, 7.976], [1.685, 6.778, 5.577], [2.632, 2.642, 10.545], [6.393, 9.445, 9.413], [2.575, 8.331, 12.888], [8.206, 0.493, 6.061], [6.148, 6.028, 7.508], [9.442, 3.756, 11.35], [6.993, 0.261, 7.156], [8.352, 10.363, 10.972], [3.665, 9.408, 12.405], [1.627, 2.932, 8.105], [8.802, 3.104, 6.584], [10.424, 9.595, 9.968], [5.395, 8.51, 7.089], [6.852, 3.969, 9.01], [8.364, 2.728, 10.728], [4.708, 8.608, 11.421], [9.749, 0.4, 6.575], [2.838, 5.842, 6.231], [1.634, 3.634, 9.693], [8.076, 6.454, 10.677], [4.216, 6.589, 9.869], [6.639, 9.308, 7.824], [1.596, 1.596, 5.885], [0.305, 2.494, 13.805], [2.412, 4.269, 5.945], [4.17, 6.281, 12.466], [6.579, 1.411, 9.623], [9.667, 7.594, 5.582], [8.064, 9.692, 5.066], [2.691, 6.603, 9.338], [0.899, 9.18, 8.826], [7.376, 5.182, 8.076], [8.229, 6.133, 9.069], [9.722, 3.314, 12.857], [1.975, 5.216, 9.882], [4.535, 6.582, 21.122], [4.205, 8.332, 22.933], [3.056, 10.082, 22.508], [7.014, 4.832, 22.887], [0.06, 5.087, 19.28], [9.458, 8.335, 22.931], [7.056, 10.086, 20.928], [7.514, 9.819, 18.129], [0.393, 1.332, 21.401], [2.78, 6.272, 14.745], [5.649, 4.832, 21.409], [9.063, 6.9, 17.403], [3.059, 3.082, 22.505], [1.762, 4.838, 22.884], [1.115, 2.081, 17.59], [7.062, 6.576, 20.926], [9.25, 3.678, 17.23], [9.472, 10.119, 18.484], [4.532, 3.082, 21.114], [4.531, 10.085, 21.123], [9.784, 6.586, 21.118], [1.76, 1.332, 22.874], [9.457, 4.838, 22.934], [5.454, 10.081, 18.591], [5.175, 8.241, 19.275], [8.312, 6.583, 22.511], [5.648, 1.334, 21.412], [9.455, 1.328, 22.929], [8.311, 3.083, 22.516], [5.474, 9.92, 16.642], [1.807, 3.086, 20.921], [4.42, 2.927, 18.27], [8.83, 6.261, 19.194], [7.063, 3.083, 20.929], [3.737, 0.789, 18.381], [9.783, 3.086, 21.125], [9.225, 1.422, 19.194], [0.078, 9.843, 14.649], [9.777, 10.082, 21.113], [7.016, 8.332, 22.879], [0.615, 5.731, 14.644], [1.807, 10.08, 20.92], [1.812, 6.582, 20.921], [7.709, 2.759, 18.612], [0.746, 4.021, 17.698], [4.202, 1.337, 22.933], [4.841, 2.71, 14.716], [3.059, 6.581, 22.509], [6.064, 3.363, 17.347], [7.34, 10.4, 16.09], [2.248, 0.687, 16.992], [6.211, 4.059, 14.633], [5.007, 4.807, 19.322], [2.314, 7.529, 18.006], [0.398, 4.836, 21.406], [7.793, 4.676, 19.097], [1.764, 8.334, 22.878], [9.888, 1.367, 14.508], [0.888, 9.805, 17.624], [8.311, 10.082, 22.51], [7.013, 1.337, 22.888], [0.432, 7.696, 17.218], [10.081, 8.284, 19.27], [4.204, 4.828, 22.928], [0.397, 8.336, 21.403], [5.645, 8.334, 21.409], [2.788, 4.266, 18.183], [5.962, 1.552, 19.252], [1.813, 0.086, 15.115], [9.276, 9.716, 16.286], [0.88, 5.717, 16.652], [7.814, 1.681, 16.697], [5.865, 6.888, 15.433], [0.391, 7.851, 15.183], [1.358, 1.884, 12.743], [9.11, 5.316, 14.744], [3.556, 6.309, 18.959], [8.26, 3.553, 15.35], [1.335, 6.014, 12.744], [3.719, 2.364, 16.307], [4.056, 1.127, 8.269]]}, "structure_after_r2SCAN": {"cell_angstrom": [10.5, 10.5, 28.0], "elements": "O Si Si O O Si Si O O Si O O O O O O Si Si O O O O O Si O O O O O Si O O Si Si Si O O O O O Si O Si O O Si O Si O O O O O O Si Si Si O Si O Si O O O O O Si Si Si O O O O O Hf O O O O O Hf O Hf O Hf O O O O Hf O O O O O Hf O Hf Hf O Hf O O Hf Hf O O O O Hf O O Hf O O Hf Hf O Hf Hf O Hf Hf O O O Hf O O O O Hf O Hf O O Hf Hf O O O O O O Cs O O O Ce Ce O O Cs", "tags": "100010010110110111110011000011111010011100101100100110011100101100100111222212212121221211222221122221211212112212211212111111212112211222111111111111111", "positions_angstrom": [[0.122, 3.558, 10.237], [0.858, 0.258, 6.453], [0.683, 7.931, 6.105], [0.767, 7.976, 7.735], [4.372, 9.876, 13.569], [5.648, 7.048, 6.36], [1.409, 3.101, 6.518], [6.519, 6.693, 11.066], [6.904, 7.275, 5.307], [2.777, 1.873, 12.01], [6.996, 9.522, 13.964], [8.52, 2.298, 7.98], [6.012, 1.26, 14.374], [5.939, 0.401, 11.803], [2.857, 6.079, 7.825], [3.87, 2.478, 12.997], [2.733, 6.704, 13.127], [5.856, 10.473, 13.376], [10.149, 9.497, 12.663], [3.006, 0.294, 11.528], [10.346, 3.455, 6.26], [1.143, 9.414, 5.571], [0.734, 3.604, 14.858], [9.475, 9.272, 11.267], [4.306, 6.373, 5.704], [8.108, 4.556, 6.759], [7.948, 8.412, 7.392], [8.141, 2.042, 5.507], [8.908, 7.783, 10.999], [7.628, 2.594, 9.322], [8.748, 5.213, 11.375], [2.1, 8.158, 9.582], [4.94, 7.059, 11.197], [8.178, 8.204, 5.771], [6.805, 0.096, 10.506], [1.36, 10.481, 7.976], [1.685, 6.778, 5.577], [2.638, 2.706, 10.543], [6.366, 9.442, 9.395], [2.479, 8.296, 12.693], [8.206, 0.493, 6.061], [6.148, 6.028, 7.508], [9.432, 3.761, 11.31], [6.993, 0.261, 7.156], [8.287, 10.332, 10.973], [3.535, 9.421, 12.269], [1.627, 2.932, 8.105], [8.802, 3.104, 6.584], [10.4, 9.614, 9.942], [5.395, 8.51, 7.089], [6.852, 3.969, 9.01], [8.361, 2.702, 10.724], [4.644, 8.655, 11.309], [9.749, 0.4, 6.575], [2.838, 5.842, 6.231], [1.623, 3.658, 9.69], [8.075, 6.473, 10.643], [4.207, 6.577, 9.845], [6.639, 9.308, 7.824], [1.596, 1.596, 5.885], [0.287, 2.474, 13.775], [2.412, 4.269, 5.945], [4.207, 6.335, 12.442], [6.588, 1.405, 9.558], [9.667, 7.594, 5.582], [8.064, 9.692, 5.066], [2.681, 6.612, 9.335], [0.899, 9.18, 8.826], [7.376, 5.182, 8.076], [8.244, 6.143, 9.035], [9.733, 3.342, 12.814], [1.926, 5.244, 9.85], [4.377, 6.476, 20.796], [4.047, 8.226, 22.607], [2.898, 9.976, 22.181], [6.856, 4.726, 22.56], [-0.149, 4.938, 18.951], [9.3, 8.229, 22.604], [6.898, 9.98, 20.601], [7.269, 9.769, 17.887], [0.234, 1.226, 21.074], [2.742, 6.339, 14.672], [5.491, 4.726, 21.082], [8.889, 6.852, 17.156], [2.901, 2.976, 22.178], [1.603, 4.732, 22.557], [0.912, 1.926, 17.438], [6.904, 6.47, 20.599], [9.116, 3.592, 16.924], [9.245, 10.016, 18.174], [4.374, 2.976, 20.788], [4.373, 9.979, 20.796], [9.625, 6.48, 20.791], [1.602, 1.226, 22.547], [9.299, 4.732, 22.607], [5.222, 9.999, 18.368], [5.041, 8.114, 18.96], [8.154, 6.477, 22.184], [5.489, 1.228, 21.086], [9.297, 1.222, 22.602], [8.152, 2.977, 22.189], [5.179, 9.915, 16.428], [1.649, 2.98, 20.594], [4.143, 2.845, 18.074], [8.631, 6.092, 18.886], [6.904, 2.977, 20.603], [3.508, 0.72, 18.258], [9.625, 2.98, 20.799], [9.018, 1.327, 18.89], [-0.015, 9.83, 14.644], [9.619, 9.976, 20.786], [6.858, 8.226, 22.553], [0.535, 5.783, 14.485], [1.649, 9.974, 20.594], [1.653, 6.476, 20.594], [7.558, 2.625, 18.329], [0.61, 3.884, 17.352], [4.043, 1.231, 22.607], [4.81, 2.806, 14.827], [2.901, 6.475, 22.182], [5.568, 3.249, 16.792], [7.064, 10.414, 15.891], [2.145, 0.639, 16.756], [6.255, 4.069, 14.34], [4.852, 4.679, 19.003], [2.201, 7.616, 17.872], [0.24, 4.73, 21.08], [7.507, 4.587, 18.616], [1.606, 8.228, 22.551], [9.812, 1.372, 14.414], [0.618, 9.723, 17.115], [8.152, 9.976, 22.183], [6.855, 1.231, 22.562], [0.339, 7.602, 17.072], [9.976, 8.231, 18.964], [4.045, 4.722, 22.602], [0.238, 8.23, 21.076], [5.487, 8.228, 21.082], [2.582, 4.191, 17.968], [5.8, 1.51, 18.902], [1.753, 0.078, 14.855], [8.955, 9.723, 16.048], [0.831, 5.699, 16.474], [7.557, 1.703, 16.471], [6.23, 6.866, 15.348], [0.246, 7.802, 15.014], [1.32, 1.941, 12.673], [9.064, 5.37, 14.497], [3.417, 6.236, 18.641], [8.22, 3.542, 15.024], [1.381, 5.938, 12.623], [3.344, 2.254, 16.118], [4.005, 1.075, 8.434]]}, "run_times": ["melt and quench of 2 cells with the learned potential PET-MAD, 64 runs (153 atoms): 3,071 to 5,132 s each on 4 vCPUs (AMD EPYC, Intel Xeon).", "r²SCAN relaxation, 125 runs (153 atoms): 310 to 4,930 s each on 16 vCPUs (AMD EPYC, Intel Xeon).", "HSE06 single point, 4 runs (153 atoms): 398 to 984 s each on 16 vCPUs (AMD EPYC, Intel Xeon).", "r²SCAN relaxation, with no result as it passed its time limit: 21,604 s on 16 vCPUs (AMD EPYC)."]}